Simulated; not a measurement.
{"formula": "EuFe2Al8", "space_group": "Pbam", "property": "Mössbauer parameters", "of": {"nucleus": "151Eu"}, "method": {"name": "r²SCAN", "program": "dft", "known_error": "In our tests its isomer shifts missed 26 measured ones by 1.3 mm/s on average, of a range of 14."}, "notes": ["The parameters are for atoms at rest. Velocities are for the γ ray of 21.54 keV. The coupling is eQVzz, for the ground level's tabulated quadrupole moment Q of +903 mb (Stone, IAEA, INDC(NDS)-0833, 2021).", "The isomer shift is against EuF₃, from the density at the nucleus by a straight line that is fitted to the measured shifts of 26 sites. It spreads the shifts of Eu(II) about half as widely again as they are measured. For Eu(III) it has held only in oxides and a fluoride. Beside Cl and Br, r²SCAN left that ion partly divalent, and its shift 4 mm/s too low. We haven't compared this nucleus's calculated couplings with measured ones.", "Spin–orbit coupling is left out, which can move the gradients at and beside Eu. In our tests it moved some heavy elements' by next to nothing, and Bi's in Bi₂Se₃ by over half.", "The gradients are those of the magnetic state, whose order, uneven filling of the orbitals or slight distortion can give a site a gradient or an asymmetry that the structure's symmetry forbids.", "In a metal, Eu that is really trivalent or of intermediate valence can come out too nearly divalent, with a shift that is several mm/s too low.", "The remaining notes are on the crystal's structure and ground state.", "r²SCAN puts Eu's filled 4f levels too high, which narrows the gap of a compound of divalent Eu or closes it, and its volume can be 5% too small.", "r²SCAN can give a metal moments that are too large, or that the real one lacks, and can choose the wrong order."], "structure": {"cell": {"a": 12.473, "b": 14.349, "c": 4.035}, "sites": [["Eu", "4g", 0.1603, 0.1811, 0], ["Fe", "4g", 0.0327, 0.5862, 0], ["Fe", "4g", 0.1474, 0.9001, 0], ["Al", "2a", 0, 0, 0], ["Al", "2d", 0, 0.5, 0.5], ["Al", "4g", 0.093, 0.7443, 0], ["Al", "4g", 0.1677, 0.4522, 0], ["Al", "4h", 0.0258, 0.8672, 0.5], ["Al", "4h", 0.0486, 0.3216, 0.5], ["Al", "4h", 0.1586, 0.6195, 0.5], ["Al", "4h", 0.1669, 0.0057, 0.5], ["Al", "4h", 0.2329, 0.8273, 0.5]], "relaxed_in": "r²SCAN", "starting_structure": "a calculated one from the Materials Project"}, "values": {"sites": {"Eu": {"isomer_shift_mm_per_s": -7.6, "quadrupole_coupling_mm_per_s": -10.35, "Vzz_1e21_V_per_m2": -8.23, "asymmetry": 0.42, "Vzz_axis": "along c"}}}, "ground_state": {"method": "r²SCAN", "program": "dft", "energy_above_hull_meV_per_atom": 0, "magnetic_order": "antiferromagnetic"}, "notes_on_the_results": {"notes": ["No hyperfine field is given, since in our tests at Eu and Gd its contact part was 3 to 8 times the whole measured field."]}, "run_times": {"this_property": ["r²SCAN single point with electric field gradients, 2 runs (88 atoms, spin-polarised): 3.9 min (54 k-points) and 4.3 min (90 k-points) on 16 vCPUs."]}}